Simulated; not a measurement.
{"formula": "Ba2MgHfSe5", "space_group": "Cmc2_1", "property": "orbital make-up of the electronic states", "method": {"name": "r²SCAN+rVV10, with Löwdin's projections of the states", "program": "our DFT code", "known_error": "In our tests on 61 crystals, our DFT code and VASP agreed within 0.05 eV on a centre and 1 point on a share nine times in ten, but another choice of orbitals often changes a share by 10 to 60% of itself, and typically moves a centre by 0.1 eV, or by 0.3 for an early metal's d and 0.7 for a metal's p."}, "notes": ["Our DFT code projects the states on free atoms' orbitals, made orthogonal by Löwdin's method, and our own script averages over energy, so counts and shares are approximate.", "A shell's centre is the mean energy of the middle 80% of its filled states, over all its element's atoms, and its marks are the means around their 10% and 90% points. Its count includes its share of the bonds, so a formally empty shell has one too.", "Energies are from the valence-band top, and states are counted down to −17 eV. A shell may have gaps between its marks, so its centre is a mean and needn't be a level. Weight in a distant band can pull a mark far out, and the centre too.", "The shares of the highest filled and the lowest empty state are means over any states that are degenerate with them. Those within 0.3 eV can differ, since a flatter band nearby can outweigh that state.", "The rest of the states lies in shells that aren't named, such as most elements' outer s, or in no orbital, as between the atoms. Most metals' empty p shells aren't projected on, so their neighbours' counts and shares take in part of that weight.", "The empty d shell of Ba is projected on for the shares, and not for the counts.", "The d shell of Ba is wide enough to take in part of the neighbours' states, so its weight in the filled states can be too high.", "These states are calculated without spin–orbit coupling, which would split Ba 5p, Hf 5d and Se 4p.", "The remaining notes are on the crystal's structure and ground state.", "The gap in r²SCAN+rVV10 is typically 20 to 30% too narrow, by our tests.", "With spin–orbit coupling a gap in r²SCAN+rVV10 is usually too narrow, so it needn't be nearer the real one than the gap without."], "caution": "The crystal's structure or ground state is in some doubt; see the notes after the results.", "structure": {"cell": {"a": 4.162, "b": 18.431, "c": 13.273}, "sites": [["Ba", "4a", 0, 0.1082, 0], ["Ba", "4a", 0, 0.1298, 0.3763], ["Mg", "4a", 0, 0.443, 0.2364], ["Hf", "4a", 0, 0.2113, 0.6659], ["Se", "4a", 0, 0.0653, 0.629], ["Se", "4a", 0, 0.2828, 0.0333], ["Se", "4a", 0, 0.3051, 0.3032], ["Se", "4a", 0, 0.3513, 0.6833], ["Se", "4a", 0, 0.4979, 0.9041]], "relaxed_in": "r²SCAN+rVV10", "starting_structure": "a calculated one from the Alexandria database"}, "values": {"filled_shells": {"Ba 5p": {"electrons_per_atom": 6.0, "centre_eV": -12.24, "lower_mark_eV": -13.0, "upper_mark_eV": -11.2}, "Hf 5d": {"electrons_per_atom": 2.6, "centre_eV": null, "lower_mark_eV": null, "upper_mark_eV": -1.3}, "Se 4p": {"electrons_per_atom": 5.1, "centre_eV": -1.79, "lower_mark_eV": -3.5, "upper_mark_eV": -0.5}}, "shares_within_0.3_eV_of_the_valence_band_top_percent": {"Se 4p": 92, "Ba 5d": 4, "Hf 5d": 1, "the rest": 3}, "shares_within_0.3_eV_of_the_conduction_band_bottom_percent": {"Hf 5d": 69, "Ba 5d": 11, "Se 4p": 8, "the rest": 12}, "shares_of_the_highest_filled_state_percent": {"Se 4p": 95, "Ba 5d": 2, "the rest": 3}, "shares_of_the_lowest_empty_state_percent": {"Hf 5d": 66, "Ba 5d": 17, "Se 4p": 5, "the rest": 12}}, "ground_state": {"method": "r²SCAN+rVV10", "program": "our DFT code", "energy_above_hull_meV_per_atom": 45, "magnetic_order": "none"}, "notes_on_the_results": {"notes": ["Part of Hf 5d lies far down, among the s bands, which pull its lower mark down to −10.1 eV, and can pull its centre too, which comes out at −3.12 eV, so neither is given as a value.", "The highest energy at which Ba 5p holds most of the states is −11.94 eV, with no empty range between that and the next filled states.", "The remaining notes are on the crystal's structure and ground state.", "The ground state's band edges weren't searched for again with spin–orbit coupling, so its gap with that may be too wide."]}, "run_times": {"this_property": ["Our DFT code, r²SCAN+rVV10 single point with density of states, 2 runs (18 atoms, 108 k-points, 980-point k-mesh for the density of states): 3.7 to 3.8 min each on 16 vCPUs (AMD EPYC).", "Of these, the runs added for the analysis of the shells (methods run: r²SCAN+rVV10) used 61 vCPU-minutes.", "Of these, the runs added for the analysis of the band edges (methods run: r²SCAN+rVV10) used 59 vCPU-minutes.", "A calculation may also rest on runs that weren't added for it."]}}